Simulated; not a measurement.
{"formula": "Rb3Tl3CdBr8", "space_group": "R-3m", "property": "relaxed structure and formation energy", "method": {"name": "r²SCAN+rVV10", "program": "our DFT code"}, "notes": ["A learned potential took the relaxation's first steps, and DFT finished it. No distortion of lower symmetry was looked for, except any that an order of spins or orbitals brings, so the crystal may be unstable against one.", "The values with spin–orbit coupling rest on a further run, with no atom moved. All the others leave it out. In our tests on six compounds, our DFT code and VASP differed by 0.01 eV per atom on average in the coupling's effect on the formation energy.", "The hull is built from a list of measured and predicted phases of these elements, in the same method. Most of those were relaxed by a learned potential and then loosely by DFT, which in a few left the potential's cell as it was.", "Without spin–orbit coupling, which lowers free atoms of Tl, Pb, Bi and Po, the cohesive energy is too high.", "A label such as Br1 counts that element's sites, in the structure's order.", "The formation energy is relative to bcc Rb, hcp Tl, hcp Cd and solid Br₂.", "Our list of phases has no other structure of this formula, so none was compared.", "Without spin–orbit coupling, the gap in r²SCAN+rVV10 of a halide of Tl or Pb is typically about 10% too narrow."], "structure": {"cell": {"a": 9.495, "c": 22.626}, "sites": [["Rb", "9d", 0.5, 0, 0.5], ["Tl", "9e", 0.5, 0, 0], ["Cd", "3b", 0, 0, 0.5], ["Br", "6c", 0, 0, 0.2522], ["Br", "18h", 0.1395, 0.8605, 0.5722]], "relaxed_in": "r²SCAN+rVV10", "before_relaxation": {"source": "a calculated one from the Alexandria database", "space_group": "R-3m", "cell": {"a": 9.683, "c": 23.161}, "sites": [["Rb", "9d", 0.5, 0, 0.5], ["Tl", "9e", 0.5, 0, 0], ["Cd", "3b", 0, 0, 0.5], ["Br", "6c", 0, 0, 0.252], ["Br", "18h", 0.1387, 0.8613, 0.572]]}}, "values": {"formation_energy_eV_per_atom": -1.352, "energy_above_hull_meV_per_atom": 51, "cohesive_energy_eV_per_atom": 2.87, "band_gap_eV": 3.58, "gap_is_direct": false, "least_direct_gap_eV": 3.75, "density_g_per_cm3": 4.57, "volume_Å3_per_atom": 39.26, "magnetic_order": "none", "formation_energy_with_spin_orbit_eV_per_atom": -1.316, "band_gap_with_spin_orbit_eV": 3.52, "least_direct_gap_with_spin_orbit_eV": 3.52, "dimensions_of_bonding": 3, "is_polar": false, "nearest_neighbours_Å": {"Cd–Br": 2.82, "Tl–Br": 3.3, "Rb–Br": 3.36}, "neighbours": {"Rb": "6 Br (2 at 3.36 and 4 at 3.41 Å) [RbBr₆ octahedron, angles 72 to 108°]", "Tl": "6 Br (2 at 3.30 and 4 at 3.32 Å) [TlBr₆ octahedron, angles 73 to 107°]", "Cd": "6 Br at 2.82 Å [CdBr₆ octahedron]", "Br1": "3 Tl at 3.30 Å and 3 Rb at 3.36 Å", "Br2": "1 Cd at 2.82 Å, 2 Tl at 3.32 Å and 2 Rb at 3.41 Å"}, "lowest_mixture_of_other_formulas": [{"formula": "Rb4CdBr6", "space_group": "R-3c", "share_of_atoms": 0.489, "formation_energy_eV_per_atom": -1.758, "structure_is_from": "the Materials Project"}, {"formula": "TlBr", "space_group": "Pm-3m", "share_of_atoms": 0.4, "formation_energy_eV_per_atom": -0.954, "structure_is_from": "the Materials Project"}, {"formula": "RbCdBr3", "space_group": "Pnma", "share_of_atoms": 0.111, "formation_energy_eV_per_atom": -1.463, "structure_is_from": "the Materials Project"}], "energy_above_that_mixture_meV_per_atom": 51}, "notes_on_the_results": {"notes": ["Through its 6 Br, Tl shares edges with 4 Tl and 2 Cd. Through its 6 Br, Cd shares edges with 6 Tl. That count leaves out Rb.", "No moments survive from a start with parallel spins.", "The band gap is indirect, from the zone-boundary point k = (0, 0, 1.5) to Γ. The least direct gap lies at the zone-boundary point k = (0, 0, 1.5). Here k is in the reciprocal axes of the conventional cell."], "on_the_method": {"known_error": "On compounds with a large volume per atom in our tests, it missed measured formation enthalpies by 0.06 eV per atom and volumes by 1.7% on average. Its competing phases and elements may have used any of our builds. Put on one zero, their energies agreed within 0.13 meV per atom in nine of ten, but about one magnetic run in fifty ended in another state."}}, "run_times": {"relaxation_and_ground_state": ["The learned potential PET-MAD, first guess at the structure, which DFT may not use (15 atoms): 15 s on 4 vCPUs (Intel Xeon).", "Our DFT code, r²SCAN+rVV10 single point, 2 runs (15 atoms, 16 k-points): 8 s and 14 s (spin-polarised) on 4 vCPUs (Intel Xeon).", "Our DFT code, r²SCAN+rVV10 relaxation, 2 runs (15 atoms): 5 s (16 k-points, 5 steps) and 10 s (4×4×4 k-mesh, 2 steps) on 16 vCPUs.", "Our DFT code, r²SCAN+rVV10 single point with band energies, 2 runs (15 atoms, 16 k-points): 4 s (bands at 24 k-points) and 5 s (bands at 30 k-points) on 16 vCPUs (AMD EPYC).", "Our DFT code, r²SCAN+rVV10+SOC single point with band energies (15 atoms, 16 k-points, bands at 7 k-points): 13 s on 16 vCPUs (Intel Xeon).", "Together these used 12 vCPU-minutes."]}}